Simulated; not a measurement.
{"formula": "Mg2CuGe", "space_group": "P2_1/m", "property": "electric field gradients and quadrupole couplings", "method": {"name": "r²SCAN", "program": "dft", "known_error": "In our tests on 74 crystals, 83 quadrupole couplings of various elements lay typically 10% from the measured ones, and within 25% four times in five, though small ones can be far off."}, "notes": ["The gradients are for atoms at rest. Vzz is the tensor's principal value of largest size. A coupling is the size of eQVzz/h, for the isotope's tabulated quadrupole moment Q (Stone, IAEA, INDC(NDS)-0833, 2021). A site's number counts its element's sites in the structure's order."], "caution": "Some of these results are doubtful; see the notes after them.", "values": {"sites": {"Mg1": {"Vzz_1e21_V_per_m2": 1.05, "asymmetry": 0.75, "isotope": "25Mg", "quadrupole_coupling_size_MHz": 5.05, "highest_NQR_line_MHz": 1.39}, "Mg2": {"Vzz_1e21_V_per_m2": -0.14, "asymmetry": 0.01, "isotope": "25Mg", "quadrupole_coupling_size_MHz": 0.665, "highest_NQR_line_MHz": 0.199}, "Cu": {"Vzz_1e21_V_per_m2": 2.66, "asymmetry": 0.31, "Vzz_axis": "along c", "isotope": "63Cu", "quadrupole_coupling_size_MHz": 14.1, "highest_NQR_line_MHz": 7.17}, "Ge": {"Vzz_1e21_V_per_m2": 8.46, "asymmetry": 0.73, "isotope": "73Ge", "quadrupole_coupling_size_MHz": 40.1, "highest_NQR_line_MHz": 6.39}}}, "structure": {"cell": {"a": 5.308, "b": 4.168, "c": 6.616, "beta": 109.6}, "sites": [["Mg", "2e", 0.1503, 0.25, 0.4192], ["Mg", "2e", 0.2262, 0.25, 0.9212], ["Cu", "2e", 0.6112, 0.25, 0.3215], ["Ge", "2e", 0.6626, 0.25, 0.7665]], "relaxed_in": "r²SCAN", "starting_structure": "a calculated one from the Alexandria database"}, "ground_state": {"method": "r²SCAN", "program": "dft", "energy_above_hull_meV_per_atom": 139, "magnetic_order": "none"}, "notes_on_the_results": {"notes": ["By Löwdin's projections, Cu's d orbitals hold 9.80 electrons, and dxy + dx²−y² − (dxz + dyz)/2 − dz² is −0.02, with z along the axis of Vzz. These counts move charge from anions to cations, so they compare only between sites with like neighbours, and to about 0.03 electron. A positive imbalance makes Vzz more positive, but uneven p orbitals, which aren't counted, often outweigh it.", "At Mg1, Mg2 and Ge, a coarser mesh of k-points may change the gradient by up to a quarter, or by 0.04 × 10²¹ V/m² where it is small."]}, "run_times": {"this_property": ["r²SCAN single point with electric field gradients, 2 runs (8 atoms): 18 s (1,404 k-points) and 24 s (2,808 k-points) on 16 vCPUs (AMD EPYC).", "r²SCAN single point (8 atoms, 630 k-points): 7 s on 16 vCPUs (AMD EPYC).", "Together these used 13 vCPU-minutes."]}}